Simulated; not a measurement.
{"series": "On the fivefold site of the (01-12) face of a trifluoride of corner-sharing octahedra, a metal atom takes 2 hfac in exchange for the surface's halide", "what_changes": "the compound", "about": "These values are gathered from the members' own records, and the series may have further members that aren't given here. A pair of members is compared in the methods that have both. The methods disagree on it if two put it in opposite orders, each by more than any stated margin, and it's otherwise too close to tell if one is within that margin. Signs are counted likewise. A percentage is null where the mean size is within the margin. Agreement between methods doesn't show that they're right.", "quantities": [{"quantity": "the energy to take up the last ligand from its acid, in eV", "methods_and_checks": ["A model of a step in thermal atomic layer etching. Materials and reagents are varied systematically, so this pair needn't be a known or workable etch. Each value is the energy of its equation's right side less the left, so a large positive one is a very unfavourable step. What isn't in square brackets is a gas. Each gas is the one written molecule, though some would condense or form dimers, as those of Al and Ga do strongly. Plane-wave PAW DFT, with no zero-point terms. Learned potentials proposed the structures, r²SCAN+rVV10 converged them, and any other method is a single point on those. RPBE has no dispersion term, so can put a state that dispersion binds, as it does a large adsorbed molecule, far too high. This sort missed our check against the temperatures at which chlorosilanes and TiCl₄ begin to etch fluoride powders, which tests only an order. Over 17 cases, the energy of an atom's whole removal from one flat face in r²SCAN+rVV10 put 28 of 38 like pairs (74%) in the measured order, where the mark was 75% and chance gives 50%. Those cases rest on seven slabs, and no other ligand or sort of surface was tested. With two or more ligands on the atom, one search alone can miss a far lower form. "], "members": [{"member": "AlF₃", "note": "[Al with 1 hfac] + Hhfac → [Al with 2 hfac] + HF. hfac is hexafluoroacetylacetonate. By a learned potential, the surface with 2 hfac on its Al atom and 2 F fewer is metastable by about 2.0 eV.", "r²SCAN+rVV10": 0.89, "HSE06-D3(BJ)": 1.32, "rev-vdW-DF2": 1.22, "RPBE": 3.0, "ωB97M-V": 0.84}, {"member": "CrF₃", "note": "[Cr with 1 hfac] + Hhfac → [Cr with 2 hfac] + HF. hfac is hexafluoroacetylacetonate. By a learned potential, the surface with 2 hfac on its Cr atom and 2 F fewer is metastable by about 1.6 eV. HSE06-D3(BJ) and rev-vdW-DF2 are less sure here. Its own record lists a doubt.", "r²SCAN+rVV10": 0.25, "HSE06-D3(BJ)": 0.85, "rev-vdW-DF2": 0.45, "RPBE": 1.92, "ωB97M-V": 0.21}, {"member": "FeF₃", "note": "[Fe with 1 hfac] + Hhfac → [Fe with 2 hfac] + HF. hfac is hexafluoroacetylacetonate. By a learned potential, the surface with 2 hfac on its Fe atom and 2 F fewer is metastable by about 1.4 eV. HSE06-D3(BJ) is less sure here.", "r²SCAN+rVV10": 0.46, "HSE06-D3(BJ)": 0.79, "rev-vdW-DF2": 0.64, "RPBE": 1.91, "ωB97M-V": 0.47}, {"member": "GaF₃", "note": "[Ga with 1 hfac] + Hhfac → [Ga with 2 hfac] + HF. hfac is hexafluoroacetylacetonate. By a learned potential, the surface with 2 hfac on its Ga atom and 2 F fewer is metastable by about 1.6 eV.", "r²SCAN+rVV10": 0.64, "HSE06-D3(BJ)": 0.89, "rev-vdW-DF2": 0.87, "RPBE": 2.25, "ωB97M-V": 0.52}], "agreement": {"margin": 0.03, "all methods but RPBE": {"on_each_member's_sign": {"agree": 4, "disagree": 0}, "on_each_pair's_order": {"agree": 5, "disagree": 1}}, "all methods": {"on_each_member's_sign": {"agree": 4, "disagree": 0}, "on_each_pair's_order": {"agree": 5, "disagree": 1}}, "HSE06-D3(BJ) against r²SCAN+rVV10": {"on_each_member's_sign": {"agree": 4, "disagree": 0}, "on_each_pair's_order": {"agree": 5, "disagree": 1}, "mean_difference": 0.403, "mean_absolute_difference_as_percent_of_the_mean_size": 71.9, "mean_absolute_difference_in_changes_between_members_as_percent_of_their_mean_size": 54.8}, "rev-vdW-DF2 against r²SCAN+rVV10": {"on_each_member's_sign": {"agree": 4, "disagree": 0}, "on_each_pair's_order": {"agree": 6, "disagree": 0}, "mean_difference": 0.235, "mean_absolute_difference_as_percent_of_the_mean_size": 42.0, "mean_absolute_difference_in_changes_between_members_as_percent_of_their_mean_size": 22.9}, "ωB97M-V against r²SCAN+rVV10": {"on_each_member's_sign": {"agree": 4, "disagree": 0}, "on_each_pair's_order": {"agree": 6, "disagree": 0}, "mean_difference": -0.05, "mean_absolute_difference_as_percent_of_the_mean_size": 9.8, "mean_absolute_difference_in_changes_between_members_as_percent_of_their_mean_size": 19.0}, "RPBE against r²SCAN+rVV10": {"on_each_member's_sign": {"agree": 4, "disagree": 0}, "on_each_pair's_order": {"agree": 5, "disagree": 0, "too_close_to_tell": 1}, "mean_difference": 1.71, "mean_absolute_difference_as_percent_of_the_mean_size": 305.4, "mean_absolute_difference_in_changes_between_members_as_percent_of_their_mean_size": 97.1}}}, {"quantity": "the energy for the atom to leave with its ligands, in eV", "methods_and_checks": ["A model of a step in thermal atomic layer etching. Materials and reagents are varied systematically, so this pair needn't be a known or workable etch. Each value is the energy of its equation's right side less the left, so a large positive one is a very unfavourable step. What isn't in square brackets is a gas. Each gas is the one written molecule, though some would condense or form dimers, as those of Al and Ga do strongly. Plane-wave PAW DFT, with no zero-point terms. Learned potentials proposed the structures, r²SCAN+rVV10 converged them, and any other method is a single point on those. RPBE has no dispersion term, so can put a state that dispersion binds, as it does a large adsorbed molecule, far too high. This sort missed our check against the temperatures at which chlorosilanes and TiCl₄ begin to etch fluoride powders, which tests only an order. Over 17 cases, the energy of an atom's whole removal from one flat face in r²SCAN+rVV10 put 28 of 38 like pairs (74%) in the measured order, where the mark was 75% and chance gives 50%. Those cases rest on seven slabs, and no other ligand or sort of surface was tested. With two or more ligands on the atom, one search alone can miss a far lower form. "], "members": [{"member": "AlF₃", "note": "[Al with 2 hfac] → [vacancy] + AlF(hfac)₂. By a learned potential, the surface with 2 hfac on its Al atom and 2 F fewer is metastable by about 2.0 eV. In r²SCAN+rVV10 the vacancy can heal by 0.7 eV.", "r²SCAN+rVV10": 4.99, "HSE06-D3(BJ)": 3.81, "rev-vdW-DF2": 3.57, "RPBE": -0.64, "ωB97M-V": 4.75}, {"member": "CrF₃", "note": "[Cr with 2 hfac] → [vacancy] + CrF(hfac)₂. By a learned potential, the surface with 2 hfac on its Cr atom and 2 F fewer is metastable by about 1.6 eV. In r²SCAN+rVV10 the vacancy can heal by 1.5 eV. HSE06-D3(BJ) and rev-vdW-DF2 are less sure here. Its own record lists a doubt. ", "r²SCAN+rVV10": 5.91, "HSE06-D3(BJ)": 4.76, "rev-vdW-DF2": 4.4, "RPBE": 0.42}, {"member": "FeF₃", "note": "[Fe with 2 hfac] → [vacancy] + FeF(hfac)₂. By a learned potential, the surface with 2 hfac on its Fe atom and 2 F fewer is metastable by about 1.4 eV. In r²SCAN+rVV10 the vacancy can heal by 0.5 eV. HSE06-D3(BJ) is less sure here.", "r²SCAN+rVV10": 4.13, "HSE06-D3(BJ)": 2.85, "rev-vdW-DF2": 2.78, "ωB97M-V": 4.09}, {"member": "GaF₃", "note": "[Ga with 2 hfac] → [vacancy] + GaF(hfac)₂. By a learned potential, the surface with 2 hfac on its Ga atom and 2 F fewer is metastable by about 1.6 eV. In r²SCAN+rVV10 the vacancy can heal by 1.1 eV.", "r²SCAN+rVV10": 4.09, "HSE06-D3(BJ)": 3.05, "rev-vdW-DF2": 2.67, "RPBE": -1.02, "ωB97M-V": 3.97}]}, {"quantity": "the energy of the whole removal from this site, in eV", "methods_and_checks": ["A model of a step in thermal atomic layer etching. Materials and reagents are varied systematically, so this pair needn't be a known or workable etch. Each value is the energy of its equation's right side less the left, so a large positive one is a very unfavourable step. What isn't in square brackets is a gas. Each gas is the one written molecule, though some would condense or form dimers, as those of Al and Ga do strongly. Plane-wave PAW DFT, with no zero-point terms. Learned potentials proposed the structures, r²SCAN+rVV10 converged them, and any other method is a single point on those. RPBE has no dispersion term, so can put a state that dispersion binds, as it does a large adsorbed molecule, far too high. This sort missed our check against the temperatures at which chlorosilanes and TiCl₄ begin to etch fluoride powders, which tests only an order. Over 17 cases, the energy of an atom's whole removal from one flat face in r²SCAN+rVV10 put 28 of 38 like pairs (74%) in the measured order, where the mark was 75% and chance gives 50%. Those cases rest on seven slabs, and no other ligand or sort of surface was tested. With two or more ligands on the atom, one search alone can miss a far lower form. "], "members": [{"member": "AlF₃", "note": "[surface] + 2 Hhfac → [vacancy] + AlF(hfac)₂ + 2 HF. In r²SCAN+rVV10 the vacancy can heal by 0.7 eV.", "r²SCAN+rVV10": 4.62, "HSE06-D3(BJ)": 4.19, "rev-vdW-DF2": 3.93, "RPBE": 2.77, "ωB97M-V": 4.38}, {"member": "CrF₃", "note": "[surface] + 2 Hhfac → [vacancy] + CrF(hfac)₂ + 2 HF. In r²SCAN+rVV10 the vacancy can heal by 1.5 eV. HSE06-D3(BJ) and rev-vdW-DF2 are less sure here. Its own record lists a doubt. ", "r²SCAN+rVV10": 4.55, "HSE06-D3(BJ)": 4.37, "rev-vdW-DF2": 3.62, "RPBE": 2.38}, {"member": "FeF₃", "note": "[surface] + 2 Hhfac → [vacancy] + FeF(hfac)₂ + 2 HF. In r²SCAN+rVV10 the vacancy can heal by 0.5 eV. HSE06-D3(BJ) is less sure here.", "r²SCAN+rVV10": 3.66, "HSE06-D3(BJ)": 3.2, "rev-vdW-DF2": 2.91, "RPBE": 1.96, "ωB97M-V": 3.66}, {"member": "GaF₃", "note": "[surface] + 2 Hhfac → [vacancy] + GaF(hfac)₂ + 2 HF. In r²SCAN+rVV10 the vacancy can heal by 1.1 eV.", "r²SCAN+rVV10": 3.68, "HSE06-D3(BJ)": 3.24, "rev-vdW-DF2": 2.95, "RPBE": 1.9, "ωB97M-V": 3.48}], "agreement": {"margin": 0.03, "all methods but RPBE": {"on_each_member's_sign": {"agree": 4, "disagree": 0}, "on_each_pair's_order": {"agree": 4, "disagree": 2}}, "all methods": {"on_each_member's_sign": {"agree": 4, "disagree": 0}, "on_each_pair's_order": {"agree": 4, "disagree": 2}}, "HSE06-D3(BJ) against r²SCAN+rVV10": {"on_each_member's_sign": {"agree": 4, "disagree": 0}, "on_each_pair's_order": {"agree": 4, "disagree": 1, "too_close_to_tell": 1}, "mean_difference": -0.377, "mean_absolute_difference_as_percent_of_the_mean_size": 9.1, "mean_absolute_difference_in_changes_between_members_as_percent_of_their_mean_size": 22.7}, "rev-vdW-DF2 against r²SCAN+rVV10": {"on_each_member's_sign": {"agree": 4, "disagree": 0}, "on_each_pair's_order": {"agree": 5, "disagree": 0, "too_close_to_tell": 1}, "mean_difference": -0.775, "mean_absolute_difference_as_percent_of_the_mean_size": 18.8, "mean_absolute_difference_in_changes_between_members_as_percent_of_their_mean_size": 19.7}, "ωB97M-V against r²SCAN+rVV10": {"on_each_member's_sign": {"agree": 3, "disagree": 0}, "on_each_pair's_order": {"agree": 2, "disagree": 0, "too_close_to_tell": 1}, "mean_difference": -0.147, "mean_absolute_difference_as_percent_of_the_mean_size": 3.7, "mean_absolute_difference_in_changes_between_members_as_percent_of_their_mean_size": 25.0}, "RPBE against r²SCAN+rVV10": {"on_each_member's_sign": {"agree": 4, "disagree": 0}, "on_each_pair's_order": {"agree": 5, "disagree": 0, "too_close_to_tell": 1}, "mean_difference": -1.88, "mean_absolute_difference_as_percent_of_the_mean_size": 45.4, "mean_absolute_difference_in_changes_between_members_as_percent_of_their_mean_size": 39.5}}}, {"quantity": "the energy of the whole removal from the bulk crystal, in eV", "methods_and_checks": ["A model of a step in thermal atomic layer etching. Materials and reagents are varied systematically, so this pair needn't be a known or workable etch. Each value is the energy of its equation's right side less the left, so a large positive one is a very unfavourable step. What isn't in square brackets is a gas. Each gas is the one written molecule, though some would condense or form dimers, as those of Al and Ga do strongly. Plane-wave PAW DFT, with no zero-point terms. Learned potentials proposed the structures, r²SCAN+rVV10 converged them, and any other method is a single point on those. RPBE has no dispersion term, so can put a state that dispersion binds, as it does a large adsorbed molecule, far too high. This sort missed our check against the temperatures at which chlorosilanes and TiCl₄ begin to etch fluoride powders, which tests only an order. Over 17 cases, the energy of an atom's whole removal from one flat face in r²SCAN+rVV10 put 28 of 38 like pairs (74%) in the measured order, where the mark was 75% and chance gives 50%. Those cases rest on seven slabs, and no other ligand or sort of surface was tested. With two or more ligands on the atom, one search alone can miss a far lower form. "], "members": [{"member": "AlF₃", "note": "[Al's share of the crystal] + 2 Hhfac → AlF(hfac)₂ + 2 HF.", "r²SCAN+rVV10": 2.36, "HSE06-D3(BJ)": 2.1, "rev-vdW-DF2": 2.0, "RPBE": 1.35, "ωB97M-V": 2.17}, {"member": "CrF₃", "note": "[Cr's share of the crystal] + 2 Hhfac → CrF(hfac)₂ + 2 HF. Its own record lists a doubt.", "r²SCAN+rVV10": 2.06, "HSE06-D3(BJ)": 1.87, "rev-vdW-DF2": 1.52, "RPBE": 0.86, "ωB97M-V": 2.11}, {"member": "FeF₃", "note": "[Fe's share of the crystal] + 2 Hhfac → FeF(hfac)₂ + 2 HF.", "r²SCAN+rVV10": 1.72, "HSE06-D3(BJ)": 1.42, "rev-vdW-DF2": 1.27, "RPBE": 0.67, "ωB97M-V": 1.71}, {"member": "GaF₃", "note": "[Ga's share of the crystal] + 2 Hhfac → GaF(hfac)₂ + 2 HF.", "r²SCAN+rVV10": 1.85, "HSE06-D3(BJ)": 1.54, "rev-vdW-DF2": 1.43, "RPBE": 0.76, "ωB97M-V": 1.68}], "agreement": {"margin": 0.03, "all methods but RPBE": {"on_each_member's_sign": {"agree": 4, "disagree": 0}, "on_each_pair's_order": {"agree": 5, "disagree": 0, "too_close_to_tell": 1}}, "all methods": {"on_each_member's_sign": {"agree": 4, "disagree": 0}, "on_each_pair's_order": {"agree": 5, "disagree": 0, "too_close_to_tell": 1}}, "HSE06-D3(BJ) against r²SCAN+rVV10": {"on_each_member's_sign": {"agree": 4, "disagree": 0}, "on_each_pair's_order": {"agree": 6, "disagree": 0}, "mean_difference": -0.265, "mean_absolute_difference_as_percent_of_the_mean_size": 13.3, "mean_absolute_difference_in_changes_between_members_as_percent_of_their_mean_size": 18.8}, "rev-vdW-DF2 against r²SCAN+rVV10": {"on_each_member's_sign": {"agree": 4, "disagree": 0}, "on_each_pair's_order": {"agree": 6, "disagree": 0}, "mean_difference": -0.443, "mean_absolute_difference_as_percent_of_the_mean_size": 22.2, "mean_absolute_difference_in_changes_between_members_as_percent_of_their_mean_size": 26.8}, "ωB97M-V against r²SCAN+rVV10": {"on_each_member's_sign": {"agree": 4, "disagree": 0}, "on_each_pair's_order": {"agree": 5, "disagree": 0, "too_close_to_tell": 1}, "mean_difference": -0.08, "mean_absolute_difference_as_percent_of_the_mean_size": 5.3, "mean_absolute_difference_in_changes_between_members_as_percent_of_their_mean_size": 41.3}, "RPBE against r²SCAN+rVV10": {"on_each_member's_sign": {"agree": 4, "disagree": 0}, "on_each_pair's_order": {"agree": 6, "disagree": 0}, "mean_difference": -1.09, "mean_absolute_difference_as_percent_of_the_mean_size": 54.4, "mean_absolute_difference_in_changes_between_members_as_percent_of_their_mean_size": 28.6}}}]}